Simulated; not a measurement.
{"step": "Ir(EtCp)(CO)2* → Ir(cyclo[C(CHCH3)CHCHCHCH])(CO)2* + H*", "abbreviations": {"EtCp": "ethylcyclopentadienyl, C7H9"}, "face": "Ir(111)", "about": "Part of a network of reactions for the thermal atomic layer deposition of Ir on itself. The slab was cut from the crystal at rev-vdW-DF2's lattice (a = 3.859 Å), and is 11.1 Å thick, with its lowest 67% of atoms held. In rev-vdW-DF2's tests of this slab with Cl, CO and an adatom, a finer k-mesh than the energies' moved an energy of adsorption by up to 0.02 eV (1.0%), a wider cell (where the site was the same) by 0.05 eV (2.3%), and more held layers by 0.06 eV (2.9%), where the percentages are of those energies' mean size.", "method": "Plane-wave PAW DFT in our DFT code. rev-vdW-DF2 made the structures and vibrations, from starts that learned potentials proposed, and r²SCAN+rVV10, optB88-vdW and RPBE are single points on those structures. optB88-vdW is close kin to rev-vdW-DF2, so their agreement shows little, and RPBE has no dispersion, so it binds large fragments too weakly. A star marks what is adsorbed. Each fragment is alone in its cell on a clean face, where a film that grows is crowded and rough. Energies are electronic, with no zero-point energy unless they say so. The slab is Ir150, with its lowest 100 atoms held, in a cell of 1.61 nm² by 30 Å, with a dipole correction. Its k-mesh is 2×2 shifted for structures and 3×3 shifted for energies, which are extrapolated from a Gaussian smearing of 0.2 eV. Each energy had a search for lower electronic states. rev-vdW-DF2's also tested for a magnet, and the other methods have spin only where it found one. Wavenumbers are with the slab held still, so by the reduced mass the stretch of a bond to one of its atoms is too low, by up to about half where that atom is much the lighter. Reactants and products are each at their lowest found, and apart, from runs that aren't among those timed here. For a metal complex that any cycle doses, a whole silane, H2, O2, O3 and N2O, that is only among the forms in which it lands from the gas. Free molecules and solids were relaxed in rev-vdW-DF2 too, in cells and meshes of their own, and each method has one cutoff for them and the slab. Atoms count as bonded within 1.22 times the sum of their covalent radii plus 0.1 Å, and hollows of different stacking aren't told apart.", "search": "The learned potential PET-MAD began 18 scans and 40 guesses with the bonds half made, and refined the lowest, which it also tried at 24 other places. Another learned potential climbed from 32 copies of the lowest tops. DFT tried 4 of the lowest paths, and a lower one may exist. Moves between sites and conformers are taken to be faster than the step. One calculator jumped between all these structures, which is the likely cause of any warning on its trajectory's energy.", "known_errors": ["Against 15 barriers of small molecules on Ru, Rh, Ir and NiAl, derived from measurements (three are those of functionals that match molecular beams, one of them RPBE), the mean absolute error was 0.41 eV (46% of the mean size) in rev-vdW-DF2, 0.50 (55%) in r²SCAN+rVV10, 0.35 (39%) in optB88-vdW and 0.16 (18%) in RPBE. On average rev-vdW-DF2 put the 7 from the gas 0.56 eV (77%) too low, the 5 splittings on the surface 0.29 eV (31%) too low and the 3 recombinations 0.28 eV (22%) too high. In rev-vdW-DF2, 29 differences between them of over 0.2 eV (0.87 on average) were 58% off, and 86% had the right sign. So rev-vdW-DF2 missed our pass mark (0.2 eV and 25%, with differences under 50% off and 85% right in sign). RPBE met it. Trends between faces are barely tested. No measured case had a halogen, a precursor or a large ligand, or was on Mo or a silicide.", "In all 26 whole reactions that were checked against tabulated enthalpies (of metal halides, carbonyls and RuO₄), all four methods put the way from the gaseous precursor to the film too far uphill, by a mean 1.6 to 1.9 eV a molecule (47% to 57% of the mean size). Their spread doesn't show this error, and how it's shared among the steps is unknown.", "A random 162 steps were searched again on PET-MAD alone, about three times as hard and from another seed. In rev-vdW-DF2 its top was over 0.1 eV lower (about 14% of a typical barrier) in 24, and that much higher in 11. Only 10 of the lower ones were converged saddles that lead to the products, and those were at most 0.5 eV lower.", "As a test of the program alone, VASP made r²SCAN+rVV10 single points on the same structures for 1099 steps of smaller fragments without spin. Its barriers differed from our DFT code's by a mean 0.004 eV (0.6% of their mean size), and by at most 0.03."], "outcome": "The top is a saddle that was converged on DFT's forces, with a negative curvature along its mode. DFT relaxations from its two sides gave the structures before and after it. Those could stop at 0.05 eV/Å, so either may be a shelf and no true minimum.", "top_above_the_reactants_eV": {"rev-vdW-DF2": 0.57, "r²SCAN+rVV10": 0.61, "optB88-vdW": 0.59, "RPBE": 0.62, "range": "0.05 eV, 8% of their mean size (0.04 eV without RPBE)"}, "top_above_the_free_molecule_eV": {"rev-vdW-DF2": -3.07, "r²SCAN+rVV10": -3.6, "optB88-vdW": -2.99, "RPBE": -0.47, "range": "3.13 eV, 124% of their mean size (0.61 eV without RPBE)", "signs": "agree"}, "reaction_energy_eV": {"rev-vdW-DF2": -0.65, "r²SCAN+rVV10": -0.85, "optB88-vdW": -0.53, "RPBE": -0.44, "range": "0.41 eV, 66% of their mean size (0.32 eV without RPBE)", "signs": "agree"}, "rates": {"about": "By transition-state theory, at kT/h over the highest in free energy of the top and the two sides, with no tunnelling, diffusion or count of equivalent paths. Where two fragments meet, a constant is per site, and is to be multiplied by both coverages. The adsorbate's atoms vibrate harmonically on a rigid slab, with imaginary modes and those under 50 cm⁻¹ raised to that, which understates the entropy of what is loosely bound.", "°C": [200, 300, 400], "forward": {"rev-vdW-DF2_zero_point_change_to_the_top_eV": -0.19, "rev-vdW-DF2_prefactor_over_the_top_at_300_°C_per_s": "6.3e+12", "log10_rate_constant_per_s": {"rev-vdW-DF2": [8.7, 9.5, 10.0], "r²SCAN+rVV10": [8.2, 9.1, 9.7], "optB88-vdW": [8.5, 9.3, 9.9], "RPBE": [8.1, 9.0, 9.7], "range": [0.6, 0.5, 0.3], "range_without_RPBE": [0.5, 0.4, 0.3]}}, "backward": {"rev-vdW-DF2_zero_point_change_to_the_top_eV": -0.09, "rev-vdW-DF2_prefactor_over_the_top_at_300_°C_per_s": "1.8e+13", "log10_rate_constant_per_s": {"rev-vdW-DF2": [1.2, 3.3, 4.9], "r²SCAN+rVV10": [-1.4, 1.2, 3.1], "optB88-vdW": [2.3, 4.2, 5.6], "RPBE": [2.9, 4.7, 6.0], "range": [4.3, 3.5, 2.9], "range_without_RPBE": [3.7, 3.0, 2.5]}}, "from_the_gas": {"about": "Of an ideal gas that is trapped at every collision, and then either leaves or takes this step, on 15 sites a nm².", "collisions_per_site_and_s_at_10_Pa": [4400.0, 4000.0, 3700.0], "log10_chance_per_collision": {"rev-vdW-DF2": [0.0, 0.0, 0.0], "r²SCAN+rVV10": [0.0, 0.0, 0.0], "optB88-vdW": [0.0, 0.0, 0.0], "RPBE": [-0.2, -0.9, -1.6], "range": [0.2, 0.9, 1.6], "range_without_RPBE": [0.0, 0.0, 0.0]}}}, "in_rev-vdW-DF2": {"apart": {"Ir(EtCp)(CO)2*": "Ir to 3 Ir; C to 1 Ir (×5)", "Ir(cyclo[C(CHCH3)CHCHCHCH])(CO)2*": "Ir to 3 Ir; C to 1 Ir (×5)", "H*": "H to 1 Ir"}, "along_the_path": {"before": {"eV_against_the_top_on_the_structures_mesh": -0.59, "parting_C6–H8_Å": 1.11, "bonded": "Ir to 3 Ir; C to 1 Ir (×5)"}, "top": {"eV_against_the_top_on_the_structures_mesh": 0.0, "parting_C6–H8_Å": 1.59, "bonded": "Ir to 3 Ir; H to 1 Ir; C to 1 Ir (×4)"}, "after": {"eV_against_the_top_on_the_structures_mesh": -0.2, "parting_C6–H8_Å": 2.5, "bonded": "Ir to 3 Ir; H to 1 Ir; C to 1 Ir (×4)"}}, "at_the_top": {"bonds_to_the_slab_Å": {"Ir1–Ir(s)": [2.56, 2.63, 2.81], "H8–Ir(s)": [1.71], "C10–Ir(s)": [2.18], "C12–Ir(s)": [2.18], "C14–Ir(s)": [2.16], "C20–Ir(s)": [1.97]}, "own_bonds_Å": {"C2–C6": 1.5, "C6–C9": 1.4, "C9–C10": 1.46, "C10–C12": 1.5, "C12–C14": 1.51, "Ir1–C16": 2.14, "C9–C16": 1.49, "C14–C16": 1.52, "Ir1–C18": 1.87, "C18–O19": 1.16, "Ir1–C20": 2.1, "C20–O21": 1.18}, "bader_charge_e": -0.12, "bader_charges_e": {"Ir1": 0.4, "C2": 0.03, "C6": -0.03, "C9": -0.01, "C10": -0.1, "C12": -0.09, "C14": -0.09, "C16": -0.12, "C18": 0.94, "O19": -1.1, "C20": 0.82, "O21": -1.08}, "work_function_eV": {"clean": 5.75, "with_it": 5.13}, "d_band_centre_of_the_bonded_atoms_when_clean_eV": -2.13, "largest_move_of_a_slab_atom_Å": 0.24, "wavenumbers_cm-1": "560i 48 56 63 75 81 94 128 146 148 174 200 225 264 313 383 403 413 435 449 454 465 483 494 519 551 595 631 692 722 819 841 849 884 912 924 954 964 977 983 1016 1060 1140 1155 1194 1226 1246 1273 1327 1364 1397 1419 1511 1805 1985 2911 2916 2926 2963 2984 3019 3021 3024", "structure_Å": "Ir1 0.00 0.00 2.14; C2 -1.77 2.43 3.87; H3 -1.97 2.78 4.89; H4 -1.37 1.40 3.93; H5 -2.75 2.36 3.36; C6 -0.83 3.35 3.16; H7 -1.00 4.43 3.30; H8 -1.48 3.54 1.71; C9 0.46 2.99 2.76; C10 1.41 3.93 2.17; H11 1.34 4.98 2.48; C12 2.76 3.29 2.08; H13 3.55 3.70 2.74; C14 2.47 1.81 2.20; H15 3.27 1.19 2.61; C16 1.12 1.66 2.90; H17 1.26 1.41 3.97; C18 0.67 -1.14 3.46; O19 1.15 -1.88 4.21; C20 -1.94 -0.81 2.20; O21 -2.64 -0.97 3.13; Ir(s) -1.82 -0.96 0.24; Ir(s) 0.97 -1.01 0.00; Ir(s) -0.46 1.45 0.00; Ir(s) -1.81 3.76 0.06; Ir(s) 0.92 3.83 0.04; Ir(s) 3.63 3.75 0.13; Ir(s) 2.31 1.38 0.09"}}, "notes": ["Whatever has over nine atoms other than H is in a wider cell than the rest. Each energy is taken against its own cell's clean slab."], "doubts": ["Some of these results are doubtful; see the notes after them."], "notes_on_the_results": {"doubts": ["Ir(EtCp)(CO)2* has a ring that lies on the slab, and holds its Ir by only one carbon, so it's well on the way to splitting.", "Ir(cyclo[C(CHCH3)CHCHCHCH])(CO)2* has a ring that lies on the slab, and holds its Ir by only one carbon, so it's well on the way to splitting."]}, "run_times": ["a search for a fragment's poses with the learned potential PET-MAD (171 atoms): 3,372 s on 16 vCPUs (AMD EPYC).", "a search for a step's saddles with the learned potential PET-MAD (171 atoms): 1,577 s on 16 vCPUs (AMD EPYC).", "rev-vdW-DF2 search for a saddle and its ends in our DFT code, with the learned potential PET-MAD choosing the steps, 2 runs (171 atoms): 2,746 to 4,433 s each on 16 vCPUs (AMD EPYC).", "rev-vdW-DF2 relaxation of a slab in our DFT code (150 atoms): 177 s on 16 vCPUs (AMD EPYC).", "a run of our DFT code that needed more memory, 2 runs (150 to 171 atoms): 260 to 399 s each on 16 vCPUs (AMD EPYC).", "rev-vdW-DF2 single point on a slab in our DFT code, with a search for lower electronic states, 2 runs (150 to 171 atoms): 962 to 1,112 s each on 32 vCPUs (AMD EPYC).", "r²SCAN+rVV10 single point on a slab in our DFT code, with a search for lower electronic states, 2 runs (150 to 171 atoms): 475 to 1,388 s each on 16 vCPUs (AMD EPYC).", "optB88-vdW single point on a slab in our DFT code, with a search for lower electronic states, 2 runs (150 to 171 atoms): 189 to 376 s each on 16 vCPUs (AMD EPYC).", "RPBE single point on a slab in our DFT code, with a search for lower electronic states, 2 runs (150 to 171 atoms): 123 to 267 s each on 16 vCPUs (AMD EPYC).", "rev-vdW-DF2 single point on a slab in our DFT code, with a search for lower electronic states (150 atoms): 111 s on 16 vCPUs (AMD EPYC).", "searches for saddles and their ends with a learned potential, and not DFT (171 atoms): 10 s on one shared H100.", "rev-vdW-DF2 force constants of an adsorbate by finite differences in our DFT code, 4 runs (171 atoms): 2,421 to 3,358 s each on 16 vCPUs (AMD EPYC, Intel Xeon)."]}